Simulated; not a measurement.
{"formula": "Ca2Pd3CuAs4", "space_group": "P-4m2", "property": "plasma frequency and Fermi velocity", "method": {"name": "r²SCAN", "program": "The DFT code and BoltzTraP2 26.3.1", "known_error": "In our tests on 28 metals, its plasma frequencies missed the measured ones by 13% in the median and were mostly too high, most of all in the magnets Fe and FeSn, at 1.7 and 2.6 times the measured."}, "notes": ["BoltzTraP2 interpolated the bands from 680 irreducible k-points. The sums over the Fermi surface are at 300 K, without spin–orbit coupling. The plasma frequency is Drude's, unscreened. All electrons are taken to have one mean free path λ, which isn't calculated. Correlations that make electrons heavier are left out."], "structure": {"cell": {"a": 4.274, "c": 10.301}, "sites": [["Ca", "2g", 0, 0.5, 0.244], ["Pd", "1a", 0, 0, 0], ["Pd", "2g", 0, 0.5, 0.6296], ["Cu", "1b", 0.5, 0.5, 0], ["As", "1c", 0.5, 0.5, 0.5], ["As", "1d", 0, 0, 0.5], ["As", "2g", 0, 0.5, 0.8674]], "relaxed_in": "r²SCAN", "starting_structure": "a calculated one from the Alexandria database"}, "values": {"plasma_frequency_eV": 4.03, "rms_fermi_velocity_1e5_m_per_s": 6.21, "resistivity_times_mean_free_path_1e-16_ohm_m2": 19.8, "lowest_plasma_frequency_eV": 3.12, "highest_plasma_frequency_eV": 4.41, "resistivity_times_mean_free_path_along_best_axis_1e-16_ohm_m2": 16.3, "resistivity_times_mean_free_path_along_worst_axis_1e-16_ohm_m2": 34.6}, "ground_state": {"method": "r²SCAN", "program": "dft", "energy_above_hull_meV_per_atom": 50, "magnetic_order": "none"}, "notes_on_the_results": {"notes": ["The plasma frequency is 4.41 eV in the ab plane and 3.12 along c, with a root mean square of 4.03. On their own k-mesh, these sums have 0.30 states per eV and atom at the Fermi level.", "The resistivity times λ is 16.3 × 10⁻¹⁶ Ω m² in the ab plane and 34.6 along c, with a harmonic mean of 19.8."]}, "run_times": {"this_property": ["r²SCAN single point with band energies (10 atoms, 256 k-points, bands at 50 k-points): 34 s on 4 vCPUs (AMD EPYC).", "r²SCAN single point with band energies, 6 runs (10 atoms, 256 k-points): from 15 s (bands at 126 k-points) to 38 s (bands at 320 k-points) on 16 vCPUs (AMD EPYC), summing to 2.9 min.", "BoltzTraP2, band interpolation and Boltzmann transport, 4 runs (10 atoms): from 5 s (5 bands, 50 irreducible k-points) to 9 s (6 bands, 680 irreducible k-points) on 4 vCPUs (AMD EPYC), summing to 27 s.", "Together these used 51 vCPU-minutes."]}}